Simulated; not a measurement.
{"formula": "La2Ir4CuGe3", "space_group": "P-4m2", "property": "electric field gradients and quadrupole couplings", "method": {"name": "r²SCAN", "program": "dft", "known_error": "These runs use's own PAW data, which differ from the ground state's."}, "notes": ["The gradients are for atoms at rest. Vzz is the tensor's principal value of largest size. A coupling is the size of eQVzz/h, for the isotope's tabulated quadrupole moment Q (Stone, IAEA, INDC(NDS)-0833, 2021). A site's number counts its element's sites in the structure's order.", "Spin–orbit coupling is left out, which can move the gradients at and beside Ir. In our tests it moved some heavy elements' by next to nothing, and Bi's in Bi₂Se₃ by over half."], "caution": "Some of these results are doubtful; see the notes after them.", "values": {"sites": {"La": {"Vzz_1e21_V_per_m2": 2.58, "asymmetry": 0.97, "isotope": "139La", "quadrupole_coupling_size_MHz": 12.9, "highest_NQR_line_MHz": 2.48}, "Ir1": {"Vzz_1e21_V_per_m2": 9.49, "asymmetry": 0.0, "Vzz_axis": "along c", "isotope": "191Ir", "quadrupole_coupling_size_MHz": 187, "highest_NQR_line_MHz": 93.6}, "Ir2": {"Vzz_1e21_V_per_m2": 9.25, "asymmetry": 0.0, "Vzz_axis": "along c", "isotope": "191Ir", "quadrupole_coupling_size_MHz": 183, "highest_NQR_line_MHz": 91.3}, "Ir3": {"Vzz_1e21_V_per_m2": 15.4, "asymmetry": 0.98, "isotope": "191Ir", "quadrupole_coupling_size_MHz": 304, "highest_NQR_line_MHz": 175}, "Cu": {"Vzz_1e21_V_per_m2": -1.28, "asymmetry": 0.0, "isotope": "63Cu", "quadrupole_coupling_size_MHz": 6.81, "highest_NQR_line_MHz": 3.41}, "Ge1": {"Vzz_1e21_V_per_m2": -4.53, "asymmetry": 0.0, "isotope": "73Ge", "quadrupole_coupling_size_MHz": 21.5, "highest_NQR_line_MHz": 3.58}, "Ge2": {"Vzz_1e21_V_per_m2": -4.89, "asymmetry": 0.09, "isotope": "73Ge", "quadrupole_coupling_size_MHz": 23.2, "highest_NQR_line_MHz": 3.86}}}, "structure": {"cell": {"a": 4.222, "c": 10.338}, "sites": [["La", "2g", 0, 0.5, 0.2571], ["Ir", "1a", 0, 0, 0], ["Ir", "1b", 0.5, 0.5, 0], ["Ir", "2g", 0, 0.5, 0.6328], ["Cu", "1c", 0.5, 0.5, 0.5], ["Ge", "1d", 0, 0, 0.5], ["Ge", "2g", 0, 0.5, 0.8719]], "relaxed_in": "r²SCAN", "starting_structure": "a calculated one from the Alexandria database"}, "ground_state": {"method": "r²SCAN", "program": "dft", "energy_above_hull_meV_per_atom": 19, "magnetic_order": "none"}, "notes_on_the_results": {"notes": ["By Löwdin's projections in the DFT code, Ir1's d orbitals hold 8.07 electrons, and dxy + dx²−y² − (dxz + dyz)/2 − dz² is −0.17, with z along the axis of Vzz; Ir2's d orbitals hold 8.08 electrons, and dxy + dx²−y² − (dxz + dyz)/2 − dz² is −0.20, with z along the axis of Vzz; Ir3's d orbitals hold 8.19 electrons, and dxy + dx²−y² − (dxz + dyz)/2 − dz² is −0.14, with z along the axis of Vzz. These counts move charge from anions to cations, so they compare only between sites with like neighbours, and to about 0.03 electron. A positive imbalance makes Vzz more positive, but uneven p orbitals, which aren't counted, often outweigh it.", "The gradient at Ir1, Ir2 and Ir3 is less sure than the known error says.", "At La, Cu, Ge1 and Ge2, a coarser mesh of k-points may change the gradient by up to a quarter, or by 0.04 × 10²¹ V/m² where it is small.", "Where the asymmetry is near 1, Vzz's sign and axis say little."]}, "run_times": {"this_property": ["r²SCAN single point with electric field gradients (10 atoms, 2,250 k-points): 3.6 min on 4 vCPUs (Intel Xeon).", "r²SCAN single point with electric field gradients on a coarser k-mesh as a check (10 atoms, 968 k-points): 82 s on 4 vCPUs (Intel Xeon).", "r²SCAN single point (10 atoms, 486 k-points): 49 s on 4 vCPUs (AMD EPYC).", "Together these used 23 vCPU-minutes."]}}